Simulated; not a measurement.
{"formula": "YCl3", "space_group": "C2/m", "property": "relaxed structure and ground state", "method": {"name": "PBE", "program": "dft", "in_general": "The crystal is relaxed with density functional theory in a plane-wave PAW code, using PBE, a GGA functional, with spin. DFT starts from a learned potential's guess (PET-MAD or PET-OMat) where that lies near the starting structure, and from the starting structure too where the guess goes far. A few collinear magnetic orders are tried wherever a moment survives, and the relaxation keeps the starting symmetry unless such an order lowers it. All this is at 0 K, for perfectly ordered crystals, without zero-point energy, spin–orbit coupling, a Hubbard U or long-range dispersion forces."}, "values": {"volume_Å3_per_atom": 36.08, "density_g_per_cm3": 2.25, "formation_energy_eV_per_atom": -2.358, "band_gap_eV": 5.02, "least_direct_gap_eV": 5.06, "magnetic_order": "none"}, "structure": {"cell": {"a": 6.988, "b": 12.094, "c": 7.195, "beta": 108.3}, "sites": [["Y", "4g", 0, 0.1666, 0], ["Cl", "4i", 0.1951, 0, 0.2197], ["Cl", "8j", 0.2418, 0.1874, 0.7812]], "relaxed_in": "PBE", "starting_structure": "a measured one from the Crystallography Open Database", "before_relaxation": {"space_group": "C2/m", "cell": {"a": 6.92, "b": 11.94, "c": 6.44, "beta": 111}, "sites": [["Y", "4g", 0, 0.166, 0], ["Cl", "4i", 0.211, 0, 0.247], ["Cl", "8j", 0.229, 0.179, 0.76]]}}, "measured": ["Measured at an unlisted temperature: a = 6.920 Å, b = 11.940 Å, c = 6.440 Å and β = 111.00° (Templeton and Carter, Journal of Physical Chemistry 58, 940, 1954; COD 1528118). The relaxed volume is 16.2% larger. In the measured cell, the relaxed fractional coordinates put every atom within 0.18 Å of its measured place."], "notes_on_the_results": {"notes": ["Relaxed YCl₃: space group C2/m, 8 atoms in the primitive cell, 36.08 Å³ per atom, 2.25 g/cm³", "Neighbours: Y has 6 Cl at 2.66 Å [YCl₆ octahedron, angles 81 to 97°]. Cl1 has 2 Y at 2.66 Å (99° apart). Cl2 has 2 Y at 2.66 Å (99° apart).", "The strongest bonds, judged by their lengths, form layers, and the shortest contact between those is Cl–Cl at 4.35 Å.", "Formation energy: −2.358 eV per atom, from hcp Y (space group P6_3/mmc) and Cl₂ molecules.", "Magnetism: no moments survive from a start with parallel spins.", "Band gap (PBE): 5.02 eV, indirect, from a point near k = (0, 0.5, 0) to the zone-boundary point k = (0, 1, 0). At their nearest, the two edges' k-points lie 0.26 Å⁻¹ apart. The least direct gap is 5.06 eV, at the zone-boundary point k = (0, 1, 0). Here k is in the reciprocal axes of the conventional cell."]}, "run_times": {"this_calculation": ["PBE single point (8 atoms, 36 k-points, spin-polarised): 6 s on 4 vCPUs (AMD EPYC).", "PBE relaxation, 2 runs (8 atoms): 5 s (32 k-points, 2 steps) and 10 s (36 k-points, 8 steps) on 4 vCPUs (AMD EPYC).", "PBE relaxation (8 atoms, 135 k-points, 2 steps): 4 s on 16 vCPUs (AMD EPYC).", "PBE single point with band energies, 2 runs (8 atoms, 32 k-points): 6 s (bands at 36 k-points) and 13 s (bands at 85 k-points) on 4 vCPUs (AMD EPYC).", "Together these used 3.7 vCPU-minutes."]}}